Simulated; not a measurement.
{"formula": "Nb14VRu", "space_group": "P4/mmm", "property": "electric field gradients and quadrupole couplings", "method": {"name": "r²SCAN", "program": "dft", "known_error": "In our tests on 74 crystals, none a known magnet or with a U, 83 quadrupole couplings lay typically 10% from the measured ones, but small ones can be far off, and in four salts with nearly degenerate d orbitals Fe's Mössbauer splittings were mostly 1.6 to 3 times too large."}, "notes": ["The gradients are for atoms at rest. Vzz is the tensor's principal value of largest size. A coupling is the size of eQVzz/h, for the isotope's tabulated quadrupole moment Q (Stone, IAEA, INDC(NDS)-0833, 2021). A site's number counts its element's sites in the structure's order.", "The gradients are those of the magnetic state, whose order, uneven filling of the orbitals or slight distortion can give a site a gradient or an asymmetry that the structure's symmetry forbids. Where it makes a site's atoms differ, the largest is given. An NQR line leaves out the hyperfine field of that order, which would split it.", "The remaining notes are on the crystal's structure and ground state.", "r²SCAN can give a metal moments that are too large, or that the real one lacks, and can choose the wrong order."], "caution": "Some of these results are doubtful; see the notes after them.", "values": {"sites": {"Nb1": {"Vzz_1e21_V_per_m2": 0.14, "asymmetry": 0.0, "Vzz_axis": "along c", "isotope": "93Nb", "quadrupole_coupling_size_MHz": 1.06, "highest_NQR_line_MHz": 0.177}, "Nb2": {"Vzz_1e21_V_per_m2": 3.38, "asymmetry": 0.0, "Vzz_axis": "along c", "isotope": "93Nb", "quadrupole_coupling_size_MHz": 26.1, "highest_NQR_line_MHz": 4.35}, "Nb3": {"Vzz_1e21_V_per_m2": 3.7, "asymmetry": 0.24, "Vzz_axis": "at right angles to c", "isotope": "93Nb", "quadrupole_coupling_size_MHz": 28.6, "highest_NQR_line_MHz": 4.75}, "Nb4": {"Vzz_1e21_V_per_m2": 1.73, "asymmetry": 0.24, "Vzz_axis": "at right angles to c", "isotope": "93Nb", "quadrupole_coupling_size_MHz": 13.4, "highest_NQR_line_MHz": 2.22}, "Nb5": {"Vzz_1e21_V_per_m2": -2.29, "asymmetry": 0.27, "Vzz_axis": "along its bonds to Nb and Ru", "isotope": "93Nb", "quadrupole_coupling_size_MHz": 17.7, "highest_NQR_line_MHz": 2.93}, "V": {"Vzz_1e21_V_per_m2": 0.19, "asymmetry": 0.0, "isotope": "51V", "quadrupole_coupling_size_MHz": 0.244, "highest_NQR_line_MHz": 0.052}, "Ru": {"Vzz_1e21_V_per_m2": 1.82, "asymmetry": 0.0, "isotope": "101Ru", "quadrupole_coupling_size_MHz": 20.3, "highest_NQR_line_MHz": 6.09}}}, "structure": {"cell": {"a": 6.526, "c": 6.551}, "sites": [["Nb", "1a", 0, 0, 0], ["Nb", "1c", 0.5, 0.5, 0], ["Nb", "2e", 0, 0.5, 0.5], ["Nb", "2f", 0, 0.5, 0], ["Nb", "8r", 0.2517, 0.2517, 0.2549], ["V", "1b", 0, 0, 0.5], ["Ru", "1d", 0.5, 0.5, 0.5]], "relaxed_in": "r²SCAN", "starting_structure": "a calculated one from the Alexandria database"}, "ground_state": {"method": "r²SCAN", "program": "dft", "energy_above_hull_meV_per_atom": 17, "magnetic_order": "antiferromagnetic"}, "notes_on_the_results": {"notes": ["At Nb1, a coarser mesh of k-points changes the gradient by 26%.", "At Nb3, a coarser mesh of k-points changes the gradient by 8%.", "At Nb4, a coarser mesh of k-points changes the gradient by 16%.", "At Nb5, a coarser mesh of k-points changes the gradient by 6%.", "By Löwdin's projections, Nb2's d orbitals hold 4.41 electrons, and dxy + dx²−y² − (dxz + dyz)/2 − dz² is −0.01, with z along the axis of Vzz; Nb3's d orbitals hold 4.44 electrons, and dxy + dx²−y² − (dxz + dyz)/2 − dz² is 0.00, with z along the axis of Vzz; Nb5's d orbitals hold 4.33 electrons, and dxy + dx²−y² − (dxz + dyz)/2 − dz² is +0.09, with z along the axis of Vzz. These counts move charge from anions to cations, so they compare only between sites with like neighbours, and to about 0.03 electron. A positive imbalance makes Vzz more positive, but uneven p orbitals, which aren't counted, often outweigh it.", "At V and Ru, a coarser mesh of k-points may change the gradient by up to a quarter, or by 0.04 × 10²¹ V/m² where it is small."]}, "run_times": {"this_property": ["r²SCAN single point with electric field gradients, 2 runs (32 atoms, spin-polarised): 73 s (5×5×5 k-mesh) and 88 s (200 k-points) on 16 vCPUs (Intel Xeon).", "r²SCAN single point (32 atoms, 7×7×7 k-mesh, spin-polarised): 2.6 min on 16 vCPUs (Intel Xeon).", "Together these used 84 vCPU-minutes."]}}